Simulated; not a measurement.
{"formula": "K4BaSi3O9", "space_group": "Ama2", "property": "surface energy and band edges", "of": {"face": "(1 0 2)", "terminations": ["O, with KO2 (out of KBaO3) at 0.60 Å and Si at 1.01 Å beneath it as cut", "K, with BaO (out of KBaO3) at 0.36 Å and O at 1.04 Å beneath it as cut"]}, "method": {"name": "r²SCAN on a slab", "program": "dft"}, "notes": ["The cut isn't flat, but goes round some atoms.", "The cut breaks 21.4 K–O (2.63 to 3.51 Å), 3.9 Ba–O (2.54 to 2.78 Å) and 1.0 Si–O (1.67 Å) bonds per nm², for the two new faces together.", "The slab's two sides differ, so its energy and stress are their means, and any pair of numbers is in the order of the terminations.", "The slab is bare and stoichiometric. A learned potential (PET-OMat) chose its cut.", "The remaining notes are on the crystal's structure and ground state.", "The gap in r²SCAN is typically 20 to 30% too narrow, by our tests."], "caution": "Some of these results are doubtful; see the notes after them.", "values": {"mean_surface_energy_J_per_m2": null, "ionisation_energy_eV": null, "electron_affinity_eV": null}, "structure": {"cell": {"a": 11.141, "b": 8.117, "c": 11.974}, "sites": [["K", "4a", 0, 0, 0], ["K", "4a", 0, 0, 0.4725], ["K", "4b", 0.25, 0.0496, 0.6876], ["K", "4b", 0.25, 0.2422, 0.9696], ["Ba", "4b", 0.25, 0.0033, 0.2255], ["Si", "4b", 0.25, 0.2725, 0.4274], ["Si", "8c", 0.0266, 0.3028, 0.246], ["O", "4a", 0, 0, 0.7172], ["O", "4b", 0.25, 0.0814, 0.4619], ["O", "4b", 0.25, 0.4079, 0.5235], ["O", "8c", 0.0856, 0.2248, 0.1362], ["O", "8c", 0.0923, 0.2782, 0.7971], ["O", "8c", 0.132, 0.3065, 0.3452]], "relaxed_in": "r²SCAN", "starting_structure": "a calculated one from the Materials Project", "slab": {"atoms": 102, "thickness_A": 15.8, "surface_cell": {"a": 8.12, "b": 13.28, "gamma": 107.8}}}, "ground_state": {"method": "r²SCAN", "program": "dft", "energy_above_hull_meV_per_atom": 0, "magnetic_order": "none"}, "notes_on_the_results": {"notes": ["Those differ slightly, which adds to the error of any difference between the runs, and can by itself fail a check.", "As cut, the slab has an electric field inside, from a polar cut or from charge that passes between its sides, and it wasn't relaxed. Another termination of this face needn't have one. Such a field tilts a slab's levels, and makes its energy depend on its thickness. So its figures are unreliable, and none is given as a value."], "on_the_method": {"known_error": "None applies, since it gives no value."}}, "run_times": {"this_property": ["The learned potential PET-OMat, first guess at the structure, which DFT may not use (34 atoms): 11 s on 4 vCPUs (AMD EPYC).", "The learned potential PET-OMat, screening and relaxations of candidate slabs, 6 runs: from 1.7 min (at most 128 atoms, 1 face) to 11 min (at most 128 atoms, 10 faces) on 16 vCPUs, summing to 28 min.", "r²SCAN single point, 15 runs: from 32 s (68 atoms, 9 k-points, cell with vacuum) to 11 min (102 atoms, 35 k-points, cell with vacuum) on 16 vCPUs, summing to 54 min.", "r²SCAN single point, 5 runs (34 atoms): from 52 s (3×3×3 k-mesh) to 85 s (30 k-points) on 4 vCPUs (Intel Xeon), summing to 5.3 min.", "r²SCAN relaxation in a fixed cell, 2 runs (9 k-points, cell with vacuum): 44 s (34 atoms, 9 steps) and 2.2 min (68 atoms, 10 steps) on 16 vCPUs (Intel Xeon).", "r²SCAN single point with band energies (68 atoms, 9 k-points, bands at 20 k-points, cell with vacuum): 90 s on 16 vCPUs (Intel Xeon).", "r²SCAN single point with band energies, 2 runs (34 atoms, bands at 1 k-point): 44 s (16 k-points) and 49 s (18 k-points) on 4 vCPUs (Intel Xeon).", "r²SCAN single point, 2 runs (102 atoms, cell with vacuum): 2.7 min (6 k-points) and 21 min (40 k-points) on 16 vCPUs.", "HSE06 single point with band energies (34 atoms, 16 k-points, bands at 1 k-point): 55 s on 16 vCPUs (Intel Xeon).", "Together these used 30 vCPU-hours.", "These runs were for 6 cuts of its faces together."]}}